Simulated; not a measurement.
{"formula": "Co3Pa(BO3)4", "space_group": "C2", "property": "Bader charges", "method": {"name": "r²SCAN+U (U = 2.3 eV on Co), with Bader's analysis of the density", "program": "our DFT code", "known_error": "In our tests on over 100 crystals, our DFT code's and VASP's mean charges of an element differed by 0.01 e in the median, and by about 0.3 e at most, in perchlorates, where our DFT code's match a calculation with all the electrons."}, "notes": ["Sites are numbered by element in the order of the structure's list, and are given only where an element's atoms differ by 0.05 e or more.", "A Bader charge is not an oxidation state: in a salt it's usually smaller, and in an alloy it also counts how the atoms share the space.", "Our own script averages the atoms' charges, and gives any maximum of the density on a bond between two like atoms of a non-metal or metalloid to those atoms.", "The values leave out spin–orbit coupling.", "The remaining notes are on the crystal's structure and ground state.", "Few compounds of Pa have been made, so a missing competing phase is likelier than usual.", "In our tests on oxides, the gap in r²SCAN with a U missed measured ones by 0.5 eV on average, and was about as often too wide as too narrow.", "r²SCAN+U can choose the wrong magnetic order, or give one to a crystal that really has none.", "With a U, an order of the d orbitals can distort a crystal far more than it really does."], "caution": "The crystal's structure or ground state is in some doubt; see the notes after the results.", "structure": {"cell": {"a": 7.899, "b": 9.293, "c": 6.025, "beta": 114.28}, "sites": [["Co", "2a", 0, 0, 0], ["Co", "4c", 0.2144, 0.3328, 0.5309], ["Pa", "2a", 0, 0.5973, 0], ["B", "2b", 0, 0.0534, 0.5], ["B", "2b", 0, 0.6042, 0.5], ["B", "4c", 0.2249, 0.2868, 0.0524], ["O", "2b", 0, 0.1985, 0.5], ["O", "2b", 0, 0.4619, 0.5], ["O", "4c", 0.06, 0.9795, 0.3448], ["O", "4c", 0.0847, 0.6752, 0.3718], ["O", "4c", 0.1658, 0.3893, 0.1685], ["O", "4c", 0.1755, 0.8256, 0.0783], ["O", "4c", 0.216, 0.1386, 0.0657]], "relaxed_in": "r²SCAN+U (U = 2.3 eV on Co)", "starting_structure": "a calculated one from the Alexandria database"}, "values": {"mean_charges_e": {"Co": 1.59, "Pa": 3.05, "B": 2.42, "O": -1.46}, "charges_of_unlike_sites_e": {"Co1": 1.81, "Co2": 1.48, "O1": -1.51, "O2": -1.52, "O3": -1.42, "O4": -1.43, "O5": -1.48, "O6": -1.45, "O7": -1.46}, "mean_basin_volumes_Å3": {"Co": 8.8, "Pa": 15.7, "B": 1.5, "O": 12.8}}, "ground_state": {"method": "r²SCAN+U", "program": "our DFT code", "energy_above_hull_meV_per_atom": 117, "magnetic_order": "antiferromagnetic", "kind_of_order_is_decided_in_this_method": false}, "notes_on_the_results": {"notes": ["The remaining notes are on the crystal's structure and ground state.", "The crystal's relaxation began in space group R32 with 20 atoms in the primitive cell, and didn't keep that symmetry."]}, "run_times": {"this_property": ["Our DFT code, r²SCAN+U single point with Bader charges (40 atoms, 96 k-points, spin-polarised): 75 s on 16 vCPUs (AMD EPYC)."]}}